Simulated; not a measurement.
{"formula": "Bi4O7", "space_group": "P-1", "property": "relaxed structure and formation energy", "method": {"name": "r²SCAN", "program": "dft", "known_error": "On oxides and halides in our tests, it missed measured formation enthalpies by 0.07 eV per atom and volumes by 1% on average. Its competing phases and elements may have used one too. Put on one zero, their energies agreed within 0.13 meV per atom in nine of ten, but about one magnetic run in fifty ended in another state."}, "notes": ["A learned potential took the relaxation's first steps, and DFT finished it. No distortion of lower symmetry was looked for, except any that an order of spins or orbitals brings, so the crystal may be unstable against one.", "The values with spin–orbit coupling rest on a further run, with no atom moved. All the others leave it out. In our tests on four compounds of Pb, formation energies lay 0.12 eV per atom below measured enthalpies on average without the coupling, and 0.03 below with it.", "The hull is built from a list of measured and predicted phases of these elements, in the same method. Most of those were relaxed by a learned potential and then loosely by DFT, which in a few left the potential's cell as it was.", "Without spin–orbit coupling, which lowers free atoms of Tl, Pb, Bi and Po, the cohesive energy is too high.", "A label such as Bi1 counts that element's sites, in the structure's order.", "The formation energy is relative to rhombohedral Bi and O₂ molecules.", "The gap in r²SCAN is typically 20 to 30% too narrow, by our tests."], "values": {"formation_energy_eV_per_atom": -1.197, "energy_above_hull_meV_per_atom": 0, "cohesive_energy_eV_per_atom": 3.83, "band_gap_eV": 1.53, "gap_is_direct": false, "least_direct_gap_eV": 1.66, "density_g_per_cm3": 9.15, "volume_Å3_per_atom": 15.63, "magnetic_order": "none", "formation_energy_with_spin_orbit_eV_per_atom": -1.026, "band_gap_with_spin_orbit_eV": 1.49, "least_direct_gap_with_spin_orbit_eV": 1.62, "dimensions_of_bonding": 3, "is_polar": false, "nearest_neighbours_Å": {"Bi–O": 2.06}, "neighbours": {"Bi1 and Bi2": "6 O at 2.06 to 2.14 Å [BiO₆ octahedron, angles 82 to 98°]", "Bi3 and Bi4": "7 O (3 at 2.16 to 2.30 and 4 at 2.59 to 3.01 Å) [more O from 3.22 Å]", "Bi5": "7 O at 2.20 to 2.78 Å", "O1": "4 Bi (2 at 2.12 to 2.14 and 2 at 2.59 to 2.74 Å, the nearest two 133° apart)", "O2 and O4": "4 Bi (2 at 2.06 to 2.21 and 2 at 2.73 to 2.97 Å, the nearest two 137 to 139° apart)", "O3": "3 Bi (1 at 2.10, 1 at 2.16 and 1 at 2.70 Å, the nearest two 138° apart)", "O5": "4 Bi (2 at 2.11 to 2.20, 1 at 2.54 and 1 at 3.01 Å, the nearest two 135° apart)", "O6": "4 Bi at 2.18 to 2.65 Å", "O7": "4 Bi (3 at 2.16 to 2.30 and 1 at 2.71 Å)"}, "shortest_distances_of_other_pairs_Å": {"Bi–Bi": 3.58}, "lowest_mixture_of_other_formulas": [{"formula": "BiO2", "space_group": "C2/c", "share_of_atoms": 0.545, "formation_energy_eV_per_atom": -1.1, "structure_is_from": "the Materials Project"}, {"formula": "Bi2O3", "space_group": "P2_1/c", "share_of_atoms": 0.455, "formation_energy_eV_per_atom": -1.284, "structure_is_from": "the Materials Project"}], "energy_above_that_mixture_meV_per_atom": -13}, "measured": ["Measured at an unlisted temperature: a = 6.725 Å, b = 6.995 Å, c = 7.796 Å, α = 72.57°, β = 88.84° and γ = 76.92° (Dinnebier et al., Journal of Solid State Chemistry, 2002; COD 9009777). The relaxed volume is 1.1% larger. In the measured cell, the relaxed fractional coordinates put every atom within 0.09 Å of its measured place.", "Measured: band gap 1.82 eV (powder, UV-vis diffuse reflectance).", "Measured: band gap 1.89 eV (optical gap quoted from earlier work).", "Measured: volume 15.47 Å³/atom (diffraction)."], "structure": {"cell": {"a": 6.768, "b": 7.008, "c": 7.817, "alpha": 72.69, "beta": 88.8, "gamma": 76.67}, "sites": [["Bi", "1a", 0, 0, 0], ["Bi", "1b", 0, 0, 0.5], ["Bi", "2i", 0.2631, 0.4889, 0.3807], ["Bi", "2i", 0.2739, 0.5193, 0.875], ["Bi", "2i", 0.4837, 0.0065, 0.7586], ["O", "2i", 0.1113, 0.9113, 0.7733], ["O", "2i", 0.1017, 0.6817, 0.535], ["O", "2i", 0.1063, 0.6836, 0.1304], ["O", "2i", 0.2861, 0.0463, 0.4372], ["O", "2i", 0.2844, 0.068, 0.0234], ["O", "2i", 0.4758, 0.3759, 0.6907], ["O", "2i", 0.4739, 0.3387, 0.132]], "relaxed_in": "r²SCAN", "before_relaxation": {"source": "a measured one from the Crystallography Open Database", "space_group": "P-1", "cell": {"a": 6.725, "b": 6.995, "c": 7.796, "alpha": 72.57, "beta": 88.84, "gamma": 76.92}, "sites": [["Bi", "1a", 0, 0, 0], ["Bi", "1b", 0, 0, 0.5], ["Bi", "2i", 0.2615, 0.493, 0.3787], ["Bi", "2i", 0.2707, 0.515, 0.8747], ["Bi", "2i", 0.4848, 0.0042, 0.7569], ["O", "2i", 0.105, 0.913, 0.774], ["O", "2i", 0.108, 0.684, 0.54], ["O", "2i", 0.109, 0.679, 0.136], ["O", "2i", 0.285, 0.04, 0.443], ["O", "2i", 0.287, 0.07, 0.021], ["O", "2i", 0.472, 0.365, 0.695], ["O", "2i", 0.475, 0.343, 0.128]]}}, "notes_on_the_results": {"notes": ["Through its 6 to 7 O, each Bi shares edges with 4 to 9 Bi, and corners with 2 to 8 Bi.", "Learned potentials relaxed some other structures of this formula and put them higher, and DFT didn't calculate them. The nearest is in space group P-4b2, and is estimated to lie about 175 meV per atom higher.", "The relaxed crystal is itself among the listed phases, one from the Materials Project, and the Materials Project or the COD lists a sample in its space group.", "No moments survive from a start with parallel spins.", "The band gap is indirect, from a point near k = (−0.21, 0.24, 0.01) to the zone-boundary point k = (0.5, 0.5, 0). The least direct gap lies at a point near k = (0.33, 0.33, 0). Here k is in the reciprocal axes of the conventional cell."]}, "run_times": {"relaxation_and_ground_state": ["The learned potential PET-MAD, first guess at the structure, which DFT may not use (22 atoms): 17 s on 4 vCPUs (Intel Xeon).", "r²SCAN single point, 2 runs (22 atoms): 7 s (36 k-points, spin-polarised) and 10 s (120 k-points) on 16 vCPUs (AMD EPYC).", "r²SCAN single point (22 atoms, 18 k-points): 38 s on 4 vCPUs (AMD EPYC 7R43).", "r²SCAN relaxation (22 atoms, 36 k-points, 9 steps): 4 s on one H100 GPU.", "r²SCAN single point with band energies, 2 runs (22 atoms, 36 k-points): 16 s (bands at 15 k-points) and 39 s (bands at 118 k-points) on 4 vCPUs.", "r²SCAN single point with band energies (22 atoms, 36 k-points, bands at 82 k-points): 12 s on 16 vCPUs (AMD EPYC).", "r²SCAN+SOC single point with band energies (22 atoms, 18 k-points, bands at 16 k-points): 3 s on one H100 GPU.", "Together these used 15 vCPU-minutes and 7 s of an H100."]}}